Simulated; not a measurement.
{"formula": "Sr2RuO4", "space_group": "I4/mmm", "property": "relaxed structure and formation energy", "method": {"name": "r²SCAN", "program": "dft", "known_error": "On oxides and halides in our tests, it missed measured formation enthalpies by 0.07 eV per atom and volumes by 1% on average. Its competing phases and elements may have used any of our builds. Put on one zero, their energies agreed within 0.13 meV per atom in nine of ten, but about one magnetic run in fifty ended in another state."}, "notes": ["The hull is built from a list of measured and predicted phases of these elements, in the same method. Most of those were relaxed by a learned potential and then loosely by DFT, which in a few left the potential's cell as it was.", "In our tests the cohesive energies of 22 transition metals missed by 0.4 eV per atom on average, and a compound carries its elements' errors in proportion.", "The states at the Fermi level are averaged over about 0.1 eV.", "A label such as O1 counts that element's sites, in the structure's order.", "The formation energy is relative to fcc Sr (ferromagnetic in r²SCAN, unlike the real metal; the moments lower that metal by about 8 meV per Sr atom), hcp Ru and O₂ molecules.", "Without a U, r²SCAN can turn an insulating oxide or halide with moments into a metal.", "The calculation leaves out spin–orbit coupling, which is strong on Ru, and can change or remove the moments, and with them the order and any gap.", "r²SCAN can give a metal moments that are too large, or that the real one lacks, and can choose the wrong order."], "caution": "Some of these results are doubtful; see the notes after them.", "values": {"formation_energy_eV_per_atom": -2.354, "energy_above_hull_meV_per_atom": 0, "cohesive_energy_eV_per_atom": 5.39, "band_gap_eV": 0.0, "states_at_fermi_level_per_eV_per_atom": 0.22, "unenhanced_sommerfeld_coefficient_mJ_per_K2_per_mol_of_atoms": 0.52, "density_g_per_cm3": 5.88, "volume_Å3_per_atom": 13.72, "magnetic_order": "ferromagnetic", "kind_of_order_is_decided_in_this_method": false, "net_moment_μB_per_formula_unit": 2.0, "dimensions_of_bonding": 3, "is_polar": false, "nearest_neighbours_Å": {"Ru–O": 1.95, "Sr–O": 2.44}, "neighbours": {"Sr": "9 O (1 at 2.44, 4 at 2.69 and 4 at 2.76 Å)", "Ru": "6 O (4 at 1.95 and 2 at 2.05 Å) [RuO₆ octahedron]", "O1": "2 Ru at 1.95 Å (180° apart) and 4 Sr at 2.69 Å", "O2": "1 Ru at 2.05 Å and 5 Sr (1 at 2.44 and 4 at 2.76 Å)"}, "shortest_distances_of_other_pairs_Å": {"Sr–Ru": 3.32, "Sr–Sr": 3.71, "Ru–Ru": 3.89}, "lowest_mixture_of_other_formulas": [{"formula": "Sr3Ru2O7", "space_group": "Ccce", "share_of_atoms": 0.686, "formation_energy_eV_per_atom": -2.233, "structure_is_from": "the Materials Project"}, {"formula": "Sr4RuO6", "space_group": "R-3c", "share_of_atoms": 0.314, "formation_energy_eV_per_atom": -2.584, "structure_is_from": "Alexandria"}], "energy_above_that_mixture_meV_per_atom": -11}, "measured": ["Measured at an unlisted temperature: a = 3.871 Å and c = 12.702 Å (Miwa et al., Journal of the European Ceramic Society, 2007; COD 1542588). The relaxed volume is 0.9% larger. In the measured cell, the relaxed fractional coordinates put every atom within 0.02 Å of its measured place.", "Measurements find no magnetic order (quoted by Huang and Jeng, Scientific Reports, 2020).", "The measured isotropic shear modulus is 66.8 GPa, a Voigt average, at room temperature, from the elastic constants, on a single crystal (assessed by Luan et al., The Journal of the Acoustical Society of America, 2009).", "The measured Debye temperature is 465 K, from the elastic constants, on a single crystal (Paglione et al., arXiv:cond-mat/0202059, 2002).", "The measured plasma energy is 3.4 eV, in the basal plane, the total of two Drude terms, at 290 K, by reflectivity and ellipsometry, on a single crystal (Stricker et al., arXiv:1403.5445, 2014).", "The measured superconducting critical temperature is 1.5 K, by specific heat, on a single crystal (Bobowski et al., arXiv:1811.02634, 2018).", "The measured Sommerfeld coefficient is 38.2 mJ/K² per mole of formula units, from 1.5 to 7 K, from the heat capacity, on a single crystal (Perry et al., New Journal of Physics, 2006).", "The measured elastic constants are C₁₃ = 85 GPa, C₃₃ = 257.2 GPa, C₄₄ = 69.5 GPa and C₆₆ = 65.5 GPa, at 4 K, by resonant ultrasound spectroscopy, on a single crystal (Ghosh et al., arXiv:2002.06130, 2020).", "The measured elastic constant C₁₁ is 232 GPa, at room temperature, by resonant ultrasound spectroscopy, on a single crystal (Paglione et al., arXiv:cond-mat/0202059, 2002).", "Measured: Sommerfeld coefficient 5.57 mJ/(K²·mol of atoms) (K2NiF4-type, specific heat).", "Measured: Sommerfeld coefficient 5.46 mJ/(K² mol of atoms) (from 1.5 to 7 K, from the heat capacity, on a single crystal).", "Measured: Sommerfeld coefficient 5.43 mJ/(K²·mol of atoms) (K2NiF4 type).", "Measured: density 5.911 g/cm³ (K2NiF4 type).", "Measured: volume 13.60 Å³/atom (diffraction).", "Measured: volume 13.63 Å³/atom (295 K, diffraction).", "Measured: volume 13.55 Å³/atom (100 K, diffraction)."], "structure": {"cell": {"a": 3.89, "c": 12.692}, "sites": [["Sr", "4e", 0, 0, 0.3538], ["Ru", "2a", 0, 0, 0], ["O", "4c", 0, 0.5, 0], ["O", "4e", 0, 0, 0.1618]], "relaxed_in": "r²SCAN", "before_relaxation": {"source": "a measured one from the Crystallography Open Database", "space_group": "I4/mmm", "cell": {"a": 3.871, "c": 12.702}, "sites": [["Sr", "4e", 0, 0, 0.3538], ["Ru", "2a", 0, 0, 0], ["O", "4c", 0, 0.5, 0], ["O", "4e", 0, 0, 0.163]]}}, "notes_on_the_results": {"notes": ["A learned potential took the relaxation's first steps, and DFT finished it. Its relaxation looked for no distortion of lower symmetry, except any that an order of spins or orbitals brings. A separate calculation of its harmonic phonons, in the same method, gave an imaginary mode. That may mean that the crystal would distort at 0 K, but in a metal or a magnet it can also be only an error of that calculation. These values are for the structure as given.", "Through its 9 O, Sr shares faces with 5 Sr and 4 Ru, edges with 4 Sr, and corners with 8 Sr and 1 Ru. Through its 6 O, Ru shares faces with 8 Sr, and corners with 2 Sr and 4 Ru (Ru–O–Ru 180°).", "Another structure of this formula, one built by analogy in space group Cmce, lies 3 meV per atom below the crystal, which counts as a tie, and has nearly the same volume.", "The relaxed crystal is itself among the listed phases, one from the Materials Project, and the Materials Project or the COD lists a sample in its space group.", "The magnetic order is undecided, since the lowest states are too close to rank with confidence.", "The Ru ions lie on a symmetry axis and, by a rough count from the net moment, may have their d level partly filled, and no run started from a Jahn–Teller distortion that alternates from ion to ion. So r²SCAN could have missed a gap that needs such a distortion, or an order of the orbitals or charges.", "Its electrons could fill whole bands, but these overlap the next by at least 1.71 eV."]}, "run_times": {"relaxation_and_ground_state": ["r²SCAN single point, 7 runs: from 3 s (7 atoms, 288 k-points, light settings) to 15 s (14 atoms, 144 k-points, spin-polarised, light settings) on 4 vCPUs (AMD EPYC), summing to 57 s.", "r²SCAN single point, 5 runs (spin-polarised): from 10 s (14 atoms, 144 k-points, light settings) to 59 s (28 atoms, 400 k-points) on 16 vCPUs (AMD EPYC), summing to 1.8 min.", "r²SCAN relaxation, 3 runs (spin-polarised): from 7 s (7 atoms, 972 k-points, 5 steps) to 34 s (28 atoms, 120 k-points, 5 steps) on 16 vCPUs (AMD EPYC), summing to 49 s.", "r²SCAN single point with band energies, 2 runs (7 atoms, 1,600 k-points, spin-polarised): 11 s (bands at 7 k-points) and 14 s (bands at 210 k-points) on 16 vCPUs (AMD EPYC).", "Together these used 52 vCPU-minutes."]}}